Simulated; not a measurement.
{"formula": "BiHg4S2Cl5", "space_group": "P2_1", "property": "refractive index and optical absorption", "method": {"name": "r²SCAN+rVV10 by independent particles, moved to HSE06's gap, without excitons, local fields, phonons or spin–orbit coupling", "program": "dft", "known_error": "In our tests on 54 crystals with direct gaps over 1.2 eV, it missed the refractive index measured below the gap by 3% on average, while Abbe numbers were about a quarter too high, and absorption near the edge was often only half the measured."}, "notes": ["If p, d or f levels of Bi and Hg form a band edge, spin–orbit coupling mixes them, which can brighten a weak or forbidden transition, though not one that parity forbids, and can shrink the spread between polarisations.", "The onsets share the error of HSE06's gap. In our tests on 56 compounds of Tl, Pb or Bi, HSE06 without spin–orbit coupling missed the measured gap by 0.5 eV on average, and was usually too wide.", "Coordinates of k are in the reciprocal axes of the conventional cell.", "The remaining notes are on the crystal's structure and ground state.", "Without spin–orbit coupling, the gap in r²SCAN+rVV10 of a compound of Pb, Bi or Po can be far wider than the real one, as it is in PbTe and Bi₂Te₃.", "With spin–orbit coupling a gap in r²SCAN+rVV10 is usually too narrow, so it needn't be nearer the real one than the gap without."], "caution": "Some of these results are doubtful; see the notes after them.", "values": {"refractive_index_at_long_wavelengths": 2.28, "electronic_permittivity": 5.18, "refractive_index_at_589_nm": 2.41, "refractive_index_at_589_nm_by_polarisation": {"along b": 2.33, "at 7° from a": 2.34, "nearly perpendicular to the ab plane": 2.56}, "birefringence_at_long_wavelengths": 0.172, "birefringence_at_589_nm": 0.227, "abbe_number": 12, "onset_of_direct_absorption_at_1_per_μm_eV": 3.36, "onset_above_band_gap_eV": 0.1, "onset_of_direct_absorption_at_10_per_μm_eV": 3.64, "direct_absorption_at_589_nm_per_μm": 0, "efficiency_of_an_ideal_solar_cell_0.5_μm_thick_by_direct_absorption_percent": 2.0}, "structure": {"cell": {"a": 7.999, "b": 10.413, "c": 8.72, "beta": 112.01}, "sites": [["Bi", "2a", 0.0024, 0, 0.0097], ["Hg", "2a", -0.0009, 0.2462, 0.5245], ["Hg", "2a", 0.3118, 0.0002, 0.5176], ["Hg", "2a", 0.4259, 0.748, 0.8246], ["Hg", "2a", 0.4497, 0.2402, 0.8572], ["S", "2a", 0.3107, 0.7686, 0.518], ["S", "2a", 0.3044, 0.2293, 0.5517], ["Cl", "2a", 0.0225, 0.2504, 0.9244], ["Cl", "2a", 0.0913, 0.9557, 0.7512], ["Cl", "2a", 0.1068, 0.5256, 0.7269], ["Cl", "2a", 0.3416, 0.4968, 0.1911], ["Cl", "2a", 0.3646, -0.0004, 0.2046]], "relaxed_in": "r²SCAN+rVV10", "starting_structure": "a calculated one from the Materials Project"}, "ground_state": {"method": "r²SCAN+rVV10", "program": "dft", "energy_above_hull_meV_per_atom": 0, "magnetic_order": "none"}, "notes_on_the_results": {"notes": ["Every transition is moved up by 0.42 eV, which makes the least direct gap 3.28 eV, as in HSE06. That is also its band gap, to within 0.02 eV.", "The transition across r²SCAN+rVV10's least direct gap, at the zone-boundary point k = (0, 0, 0.5), is weak: its Kane energy 2|p|²/m is 0.48 eV, as a mean over polarisations. The first transition at that point whose mean Kane energy is 1 eV or more lies 0.09 eV higher.", "Some polarisation reaches 1 per μm at 3.31 eV, and at 3.69 eV all of them do, a spread of 0.38 eV. The first polarisation lies along b and the last nearly perpendicular to the bc plane, 90° apart.", "Up to 10 eV, the mean ε₂, smoothed by 0.1 eV, has a peak of 8.0 at 5.5 eV.", "Spin–orbit coupling, which is left out, narrows the least direct gap by 0.60 eV, and may move the onsets by as much. The Abbe number would be lower, with the edge so near to blue light. A solar cell's efficiency could be far from this one.", "The remaining notes are on the crystal's structure and ground state.", "The ground state's band edges weren't searched for again with spin–orbit coupling, so its gap with that may be too wide."]}, "run_times": {"this_property": ["HSE06 single point with band energies (24 atoms, 20 k-points, bands at 8 k-points): 70 s on 32 vCPUs (AMD EPYC).", "r²SCAN+rVV10 single point with independent-particle optics (24 atoms, 24 k-points, 262 bands, k·p interpolation between the k-points): 71 s on 16 vCPUs (Intel Xeon).", "r²SCAN+rVV10 single point with independent-particle optics (24 atoms, 24 k-points, 1 k-point for the optics, 51 empty bands): 35 s on 16 vCPUs (AMD EPYC).", "Together these used 66 vCPU-minutes."]}}